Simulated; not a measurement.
{"formula": "Y3ScAl4", "space_group": "P4/mmm", "property": "plasma frequency and Fermi velocity", "method": {"name": "r²SCAN", "program": "The DFT code and BoltzTraP2 26.3.1", "known_error": "In our tests on 28 metals, its plasma frequencies missed the measured ones by 13% in the median and were mostly too high, most of all in the magnets Fe and FeSn, at 1.7 and 2.6 times the measured."}, "notes": ["BoltzTraP2 interpolated the bands from 1805 irreducible k-points. The sums over the Fermi surface are at 300 K, without spin–orbit coupling. The plasma frequency is Drude's, unscreened. All electrons are taken to have one mean free path λ, which isn't calculated. Correlations that make electrons heavier are left out."], "values": {"plasma_frequency_eV": 3.28, "rms_fermi_velocity_1e5_m_per_s": 5.25, "resistivity_times_mean_free_path_1e-16_ohm_m2": 25.4, "lowest_plasma_frequency_eV": 2.68, "highest_plasma_frequency_eV": 3.55, "resistivity_times_mean_free_path_along_best_axis_1e-16_ohm_m2": 22.1, "resistivity_times_mean_free_path_along_worst_axis_1e-16_ohm_m2": 36.1}, "structure": {"cell": {"a": 3.537, "c": 14.27}, "sites": [["Y", "1a", 0, 0, 0], ["Y", "2g", 0, 0, 0.2597], ["Sc", "1b", 0, 0, 0.5], ["Al", "2h", 0.5, 0.5, 0.1302], ["Al", "2h", 0.5, 0.5, 0.3925]], "relaxed_in": "r²SCAN", "starting_structure": "a calculated one from the Alexandria database"}, "ground_state": {"method": "r²SCAN", "program": "dft", "energy_above_hull_meV_per_atom": 42, "magnetic_order": "none"}, "notes_on_the_results": {"notes": ["The plasma frequency is 3.55 eV in the ab plane and 2.68 along c, with a root mean square of 3.28. On their own k-mesh, these sums have 0.33 states per eV and atom at the Fermi level.", "The resistivity times λ is 22.1 × 10⁻¹⁶ Ω m² in the ab plane and 36.1 along c, with a harmonic mean of 25.4."]}, "run_times": {"this_property": ["r²SCAN single point with band energies, 2 runs (8 atoms, 256 k-points): 13 s (bands at 56 k-points) and 13 s (bands at 128 k-points) on 4 vCPUs (AMD EPYC).", "r²SCAN single point with band energies, 7 runs (8 atoms, 256 k-points): from 4 s (bands at 320 k-points) to 21 s (bands at 1,805 k-points) on 16 vCPUs (AMD EPYC), summing to 66 s.", "BoltzTraP2, band interpolation and Boltzmann transport, 5 runs (8 atoms, 7 bands): from 5 s (56 irreducible k-points) to 28 s (1,805 irreducible k-points) on 4 vCPUs (AMD EPYC), summing to 53 s.", "Together these used 23 vCPU-minutes."]}}